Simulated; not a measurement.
{"formula": "YPt2Al2", "space_group": "P4/nmm", "property": "orbital make-up of the electronic states", "method": {"name": "r²SCAN, with Löwdin's projections of the states", "program": "our DFT code", "known_error": "In our tests on 61 crystals, our DFT code and VASP agreed within 0.05 eV on a centre and 1 point on a share nine times in ten, but another choice of orbitals often changes a share by 10 to 60% of itself, and typically moves a centre by 0.1 eV, or by 0.3 for an early metal's d and 0.7 for a metal's p."}, "notes": ["Our DFT code projects the states on free atoms' orbitals, made orthogonal by Löwdin's method, and our own script averages over energy, so counts and shares are approximate.", "A shell's centre is the mean energy of the middle 80% of its filled states, over all its element's atoms, and its marks are the means around their 10% and 90% points. Its count includes its share of the bonds, so a formally empty shell has one too.", "Energies are from the Fermi level, and states are counted down to −12 eV, or −17 for Y 4d and Al 3p. A shell may have gaps between its marks, so its centre is a mean and needn't be a level. Weight in a distant band can pull a mark far out, and the centre too.", "Densities of states are of both spins, and are converged to about 5%, except beside narrow peaks and in dips. Those at the Fermi level are averaged over about 0.1 eV, so beside a steep edge they take in its tail.", "The rest of the states lies in shells that aren't named, such as most elements' outer s, or in no orbital, as between the atoms. Most metals' empty p shells aren't projected on, so their neighbours' counts and shares take in part of that weight.", "The d shell of Y is wide enough to take in part of the neighbours' states, so its weight in the filled states and at the Fermi level can be too high.", "These states are calculated without spin–orbit coupling, which would split Pt 5d."], "structure": {"origin_choice": 2, "cell": {"a": 4.143, "c": 10.592}, "sites": [["Y", "2c", 0.25, 0.25, 0.2539], ["Pt", "2a", 0.75, 0.25, 0], ["Pt", "2c", 0.25, 0.25, 0.6374], ["Al", "2b", 0.75, 0.25, 0.5], ["Al", "2c", 0.25, 0.25, 0.8683]], "relaxed_in": "r²SCAN", "starting_structure": "a calculated one from the Alexandria database"}, "values": {"filled_shells": {"Y 4d": {"electrons_per_atom": 1.9, "centre_eV": -2.65, "lower_mark_eV": -6.4, "upper_mark_eV": -0.2}, "Pt 5d": {"electrons_per_atom": 9.0, "centre_eV": -4.07, "lower_mark_eV": -5.7, "upper_mark_eV": -2.5}, "Al 3p": {"electrons_per_atom": 2.2, "centre_eV": -3.54, "lower_mark_eV": -7.1, "upper_mark_eV": -0.4}}, "states_at_the_fermi_level_per_eV_per_atom": 0.58, "mean_states_per_eV_per_atom_in_ranges_from_the_fermi_level": {"−1.5 to 0 eV": 0.44, "−0.3 to 0 eV": 0.56, "0 to 0.3 eV": 0.53, "0 to 1.5 eV": 0.44}, "shares_at_the_fermi_level_percent": {"Al 3p": 40, "Y 4d": 33, "Pt 5d": 17, "the rest": 10}, "states_at_the_fermi_level_per_eV_per_atom_of_its_element": {"Y 4d": 0.96, "Pt 5d": 0.25, "Al 3p": 0.58}}, "ground_state": {"method": "r²SCAN", "program": "our DFT code", "energy_above_hull_meV_per_atom": 8, "magnetic_order": "none"}, "notes_on_the_results": {"notes": ["Within 1.5 eV of the Fermi level the density of states, per eV and atom and averaged over about 0.1 eV, is highest (0.59) at −0.05 eV. Within 1.5 eV of the Fermi level it is lowest (0.31) at +1.35 eV."]}, "run_times": {"this_property": ["Our DFT code, r²SCAN single point with density of states (10 atoms, 324 k-points, 1,792-point k-mesh for the density of states): 11 s on 16 vCPUs (AMD EPYC)."]}}